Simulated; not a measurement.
{"formula": "Cs4PbBr6", "space_group": "R-3c", "property": "formation and cohesive energy", "units": {"formation energy": "eV per atom", "cohesive energy": "eV per atom"}, "notes": ["The measured volume is a single paper's, mostly at room temperature, and other papers' can differ from it by 1 or 2%.", "These energies are for 0 K, without zero-point motion, and without spin–orbit coupling unless their method names it.", "The starting structure is a measured one from the Crystallography Open Database, with 22 atoms in the primitive cell.", "A method without structure_from relaxed the crystal itself. Its time sums all of its runs on this crystal, with any search of magnetic orders. A method with structure_from starts from that ground state, whose runs its time leaves out, and so does one with relaxed_again_from, which then relaxes the crystal by its own method. Runs on elements and free atoms, which many crystals share, are mostly left out too. Machines differ, so like runs' times can differ severalfold. K-points are counted before symmetry."], "calculated": {"the local density approximation": [{"method": "LDA", "program": "our DFT code", "notes": ["Its PAW files were made for PBE, and in tests two programs' LDA formation energies typically differed by 0.01 eV per atom, and by 0.02 in oxides."], "values": {"formation energy": -1.595}, "volume_above_measured_percent": -9.9, "vCPU_hours": 0.19, "longest_run": "Our DFT code, LDA single point (22 atoms, 3×3×3 k-mesh, spin-polarised): 54 s on 4 vCPUs (Intel Xeon)"}], "GGAs": [{"method": "AM05", "program": "VASP 6.6.1", "values": {"formation energy": -1.565}, "volume_above_measured_percent": 3.9}, {"method": "BLYP", "program": "our DFT code", "values": {"formation energy": -1.671}, "volume_above_measured_percent": 15.7, "vCPU_hours": 0.48, "longest_run": "Our DFT code, BLYP single point (22 atoms, 3×3×3 k-mesh, spin-polarised): 55 s on 4 vCPUs (Intel Xeon)"}, {"method": "PBE", "program": "VASP 6.6.1", "values": {"formation energy": -1.605}, "volume_above_measured_percent": 6.7}, {"method": "PBE", "program": "our DFT code", "values": {"formation energy": -1.604}, "volume_above_measured_percent": 6.7, "vCPU_hours": 0.27, "longest_run": "Our DFT code, PBE single point (22 atoms, 3×3×3 k-mesh, spin-polarised): 62 s on 4 vCPUs (Intel Xeon)"}, {"method": "PBEsol", "program": "our DFT code", "values": {"formation energy": -1.582}, "volume_above_measured_percent": -2.7, "vCPU_hours": 0.24, "longest_run": "Our DFT code, PBEsol single point (22 atoms, 3×3×3 k-mesh, spin-polarised): 57 s on 4 vCPUs (Intel Xeon)"}, {"method": "PBEsol", "program": "VASP 6.6.1", "values": {"formation energy": -1.584}, "volume_above_measured_percent": -2.7}, {"method": "revPBE", "program": "our DFT code", "values": {"formation energy": -1.595}, "volume_above_measured_percent": 17.1, "vCPU_hours": 0.39, "longest_run": "Our DFT code, revPBE single point (22 atoms, 3×3×3 k-mesh, spin-polarised): 63 s on 4 vCPUs (Intel Xeon)"}, {"method": "RPBE", "program": "our DFT code", "values": {"formation energy": -1.597}, "volume_above_measured_percent": 19.3, "vCPU_hours": 0.4, "longest_run": "Our DFT code, RPBE single point (22 atoms, 3×3×3 k-mesh, spin-polarised): 61 s on 4 vCPUs (Intel Xeon)"}], "GGAs with dispersion forces": [{"method": "BEEF-vdW", "program": "VASP 6.6.1", "values": {"formation energy": -1.673}, "volume_above_measured_percent": 10.2}, {"method": "optB86b-vdW", "program": "VASP 6.6.1", "values": {"formation energy": -1.647}, "volume_above_measured_percent": -2.3}, {"method": "optB88-vdW", "program": "VASP 6.6.1", "values": {"formation energy": -1.683}, "volume_above_measured_percent": -1.4}, {"method": "PBE+D3", "program": "our DFT code", "values": {"formation energy": -1.62}, "volume_above_measured_percent": 0.3, "vCPU_hours": 0.26, "longest_run": "Our DFT code, PBE+D3 single point (22 atoms, 3×3×3 k-mesh, spin-polarised): 54 s on 4 vCPUs (Intel Xeon)"}, {"method": "rev-vdW-DF2", "program": "VASP 6.6.1", "values": {"formation energy": -1.632}, "volume_above_measured_percent": -1.5}, {"method": "revPBE+D3", "program": "our DFT code", "values": {"formation energy": -1.62}, "volume_above_measured_percent": 3.7, "vCPU_hours": 0.27, "longest_run": "Our DFT code, revPBE+D3 single point (22 atoms, 3×3×3 k-mesh, spin-polarised): 63 s on 4 vCPUs (Intel Xeon)"}, {"method": "rVV10", "program": "VASP 6.6.1", "values": {"formation energy": -1.628}, "volume_above_measured_percent": -1.6}, {"method": "vdW-DF-cx", "program": "VASP 6.6.1", "values": {"formation energy": -1.634}, "volume_above_measured_percent": -2.2}, {"method": "vdW-DF2", "program": "VASP 6.6.1", "values": {"formation energy": -1.714}, "volume_above_measured_percent": 7.2}, {"method": "vdW-DF3-opt2", "program": "VASP 6.6.1", "values": {"formation energy": -1.628}, "volume_above_measured_percent": -3.1}], "meta-GGAs": [{"method": "LAK", "program": "VASP 6.6.1", "values": {"formation energy": -1.815}, "volume_above_measured_percent": 1.8}, {"method": "MS2", "program": "VASP 6.6.1", "values": {"formation energy": -1.662}, "volume_above_measured_percent": 2.1}, {"method": "revTPSS", "program": "VASP 6.6.1", "notes": ["In our tests this functional took one or more elements, which it isn't run on, to energies that seem too low by over 0.1 eV per atom. A compound could do the same."], "values": {"formation energy": -1.662}, "volume_above_measured_percent": 4.3}, {"method": "r²SCAN", "program": "our DFT code", "values": {"formation energy": -1.807, "cohesive energy": 3.04}, "volume_above_measured_percent": 2.4, "vCPU_hours": 0.22, "longest_run": "Our DFT code, r²SCAN single point with band energies (22 atoms, 3×3×3 k-mesh, bands at 24 k-points): 14 s on 16 vCPUs (Intel Xeon)"}, {"method": "r²SCAN", "program": "VASP 6.6.1", "values": {"formation energy": -1.808, "cohesive energy": 3.03}, "volume_above_measured_percent": 2.3}, {"method": "r²SCAN", "program": "ABINIT 10.8.3", "values": {"formation energy": -1.805}, "volume_above_measured_percent": 2.8}, {"method": "r²SCAN+D3", "program": "our DFT code", "values": {"formation energy": -1.812}, "volume_above_measured_percent": -0.5, "vCPU_hours": 0.39, "longest_run": "Our DFT code, r²SCAN+D3 relaxation (22 atoms, 3×3×3 k-mesh, 5 steps): 47 s on 16 vCPUs (Intel Xeon)"}, {"method": "r²SCAN+D4", "program": "our DFT code", "values": {"formation energy": -1.796}, "volume_above_measured_percent": 0.6, "vCPU_hours": 0.32, "longest_run": "Our DFT code, r²SCAN+D4 single point (22 atoms, 3×3×3 k-mesh, spin-polarised): 29 s on 16 vCPUs (Intel Xeon)"}, {"method": "r²SCAN+rVV10", "program": "our DFT code", "values": {"formation energy": -1.803, "cohesive energy": 3.18}, "volume_above_measured_percent": -2.1, "vCPU_hours": 0.29, "longest_run": "Our DFT code, r²SCAN+rVV10 relaxation (22 atoms, 3×3×3 k-mesh, 5 steps): 14 s on 16 vCPUs (AMD EPYC)"}, {"method": "r²SCAN-L", "program": "VASP 6.6.1", "notes": ["In our tests this functional took one or more elements, which it isn't run on, to energies that seem too low by over 0.1 eV per atom. A compound could do the same."], "values": {"formation energy": -1.749}, "volume_above_measured_percent": 0.8}, {"method": "SCAN", "program": "VASP 6.6.1", "values": {"formation energy": -1.769}, "volume_above_measured_percent": 0.6}, {"method": "r²SCAN+rVV10, corrected for spin–orbit coupling", "program": "our DFT code", "structure_from": "r²SCAN+rVV10", "spin_orbit_shift_from": {"formation energy": "r²SCAN+rVV10+SOC in our DFT code"}, "values": {"formation energy": -1.777}, "vCPU_hours": 0.14, "longest_run": "Our DFT code, r²SCAN+rVV10+SOC single point with band energies (22 atoms, 2×2×2 k-mesh, with a search for the band edges over many further k-points): 17 s on 16 vCPUs (AMD EPYC)"}, {"method": "r²SCAN, corrected for spin–orbit coupling", "program": "our DFT code", "structure_from": "r²SCAN", "spin_orbit_shift_from": {"formation energy": "r²SCAN+SOC in our DFT code"}, "values": {"formation energy": -1.78}, "vCPU_hours": 0.17, "longest_run": "Our DFT code, r²SCAN+SOC single point with band energies (22 atoms, 2×2×2 k-mesh, bands at 8 k-points): 21 s on 16 vCPUs (Intel Xeon)"}], "hybrid functionals": [{"method": "B3LYP", "program": "our DFT code", "values": {"formation energy": -1.79}, "volume_above_measured_percent": 11.5, "vCPU_hours": 0.71, "longest_run": "Our DFT code, B3LYP relaxation (22 atoms, 4 k-points, 5 steps): 46 s on 16 vCPUs (Intel Xeon)"}, {"method": "HSE06", "program": "our DFT code", "values": {"formation energy": -1.716}, "volume_above_measured_percent": 4.9, "vCPU_hours": 0.67, "longest_run": "Our DFT code, HSE06 single point with band energies (22 atoms, 4 k-points, bands at 3 k-points): 33 s on 16 vCPUs (Intel Xeon)"}, {"method": "HSE06", "program": "VASP 6.6.1", "values": {"formation energy": -1.721}, "volume_above_measured_percent": 4.8}, {"method": "HSE06+D3", "program": "our DFT code", "values": {"formation energy": -1.763}, "volume_above_measured_percent": -4.0, "vCPU_hours": 0.54, "longest_run": "Our DFT code, HSE06+D3 relaxation (22 atoms, 4 k-points, 4 steps): 16 s on 16 vCPUs (AMD EPYC)"}, {"method": "HSEsol", "program": "our DFT code", "values": {"formation energy": -1.715}, "volume_above_measured_percent": -2.0, "vCPU_hours": 2.0, "longest_run": "Our DFT code, HSEsol relaxation (22 atoms, 4 k-points, 5 steps): 5.1 min on 16 vCPUs (AMD EPYC)"}, {"method": "PBE0", "program": "our DFT code", "values": {"formation energy": -1.735}, "volume_above_measured_percent": 4.6, "vCPU_hours": 0.66, "longest_run": "Our DFT code, PBE0 relaxation (22 atoms, 4 k-points, 5 steps): 30 s on 16 vCPUs (AMD EPYC)"}, {"method": "r²SCAN0", "program": "our DFT code", "values": {"formation energy": -1.862}, "volume_above_measured_percent": 1.8, "vCPU_hours": 0.63, "longest_run": "Our DFT code, r²SCAN0 relaxation (22 atoms, 4 k-points, 4 steps): 43 s on 16 vCPUs (Intel Xeon)"}, {"method": "r²SCANh", "program": "our DFT code", "values": {"formation energy": -1.833}, "volume_above_measured_percent": 2.2, "vCPU_hours": 0.5, "longest_run": "Our DFT code, r²SCANh relaxation (22 atoms, 4 k-points, 3 steps): 18 s on 16 vCPUs (AMD EPYC)"}, {"method": "HSE06, corrected for spin–orbit coupling", "program": "our DFT code", "structure_from": "HSE06", "spin_orbit_shift_from": {"formation energy": "r²SCAN+SOC in our DFT code"}, "values": {"formation energy": -1.689}, "vCPU_hours": 2.0, "longest_run": "Our DFT code, HSE06+SOC single point with band energies (22 atoms, 4 k-points, bands at 3 k-points): 3.0 min on 32 vCPUs (Intel Xeon)"}]}, "without_a_value": [{"methods": ["OFR2 in VASP"], "why": "Our set-up doesn't run it."}]}